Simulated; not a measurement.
{"formula": "MnAmOTe2", "space_group": "C2/m", "property": "orbital make-up of the electronic states", "method": {"name": "r²SCAN, with Löwdin's projections of the states", "program": "our DFT code", "known_error": "In our tests on 61 crystals, our DFT code and VASP agreed within 0.05 eV on a centre and 1 point on a share nine times in ten, but another choice of orbitals often changes a share by 10 to 60% of itself, and typically moves a centre by 0.1 eV, or by 0.3 for an early metal's d and 0.7 for a metal's p."}, "notes": ["Our DFT code projects the states on free atoms' orbitals, made orthogonal by Löwdin's method, and our own script averages over energy, so counts and shares are approximate.", "A shell's centre is the mean energy of the middle 80% of its filled states, over all its element's atoms, and its marks are the means around their 10% and 90% points. Its count includes its share of the bonds, so a formally empty shell has one too.", "What a shell has below the lowest energy that is counted, as in the 2s bands of N, O and F, is left out, so its count can be short.", "Energies are from the Fermi level, and states are counted down to −12 eV, or −17 for Te 5s. A shell may have gaps between its marks, so its centre is a mean and needn't be a level. Weight in a distant band can pull a mark far out, and the centre too.", "In reality the 5f states of Am are much changed by spin–orbit coupling and by correlation, which are left out, so their figures are only a rough guide.", "Densities of states are of both spins, and are converged to about 5%, except beside narrow peaks and in dips. Those at the Fermi level are averaged over about 0.1 eV, so beside a steep edge they take in its tail.", "The rest of the states lies in shells that aren't named, such as most elements' outer s, or in no orbital, as between the atoms. Most metals' empty p shells aren't projected on, so their neighbours' counts and shares take in part of that weight.", "The d shell of Am is wide enough to take in part of the neighbours' states, so its weight in the filled states and at the Fermi level can be too high.", "These states are calculated without spin–orbit coupling, which would split Te 5p.", "The remaining notes are on the crystal's structure and ground state.", "Nearly all the compounds of Am from which the hull is built are copies of like elements' compounds, so a missing competing phase is likelier than usual.", "A partly filled 5f shell has several states in r²SCAN, and a calculation can end in one that is up to 0.1 eV per atom above the lowest, with another gap and another ranking of the magnetic orders. In our tests, r²SCAN's volumes for metals with moments on americium ran from 4 to 15% too large. In our tests against measurement, r²SCAN bound trivalent americium too weakly, by about 0.8 eV for each Am atom, and tetravalent by 0.4. So it can make americium divalent where it really isn't.", "The ground state's moments on americium are the spins alone, without the orbital moments that spin–orbit coupling brings. In trivalent americium, the usual kind, the orbital moment cancels the spin, so americium may really have no moment.", "DFT can miss strong correlation in the 5f bands of americium, so the real states at the Fermi level may be quite different.", "r²SCAN can give a metal moments that are too large, or that the real one lacks, and can choose the wrong order."], "caution": "The crystal's structure or ground state is in some doubt; see the notes after the results.", "values": {"filled_shells": {"Mn 3d": {"electrons_per_atom": 5.4, "centre_eV": -3.54, "lower_mark_eV": -5.1, "upper_mark_eV": -1.7}, "Am 6d": {"electrons_per_atom": 1.6, "centre_eV": -4.54, "lower_mark_eV": -11.0, "upper_mark_eV": -1.2}, "Am 5f": {"electrons_per_atom": 6.5, "centre_eV": -0.67, "lower_mark_eV": -1.6, "upper_mark_eV": -0.2}, "O 2p": {"electrons_per_atom": 4.8, "centre_eV": -4.51, "lower_mark_eV": -5.7, "upper_mark_eV": -2.5}, "Te 5s": {"electrons_per_atom": 1.8, "centre_eV": -11.32, "lower_mark_eV": -12.2, "upper_mark_eV": -8.4}, "Te 5p": {"electrons_per_atom": 4.4, "centre_eV": -2.86, "lower_mark_eV": -5.1, "upper_mark_eV": -0.9}}, "states_at_the_fermi_level_per_eV_per_atom": 0.71, "mean_states_per_eV_per_atom_in_ranges_from_the_fermi_level": {"−1.5 to 0 eV": 1.18, "−0.3 to 0 eV": 0.92, "0 to 0.3 eV": 0.63, "0 to 1.5 eV": 0.38}, "shares_at_the_fermi_level_percent": {"Am 5f": 52, "Te 5p": 27, "Mn 3d": 8, "O 2p": 7, "Am 6d": 3, "Te 5s": 1, "the rest": 3}, "states_at_the_fermi_level_per_eV_per_atom_of_its_element": {"Mn 3d": 0.27, "Am 6d": 0.1, "Am 5f": 1.83, "O 2p": 0.24, "Te 5s": 0.018, "Te 5p": 0.47}}, "structure": {"cell": {"a": 12.027, "b": 4.026, "c": 9.255, "beta": 91.71}, "sites": [["Mn", "2a", 0, 0, 0], ["Mn", "2d", 0, 0.5, 0.5], ["Am", "4i", 0.2235, 0, 0.3381], ["O", "4i", 0.3387, 0, 0.55], ["Te", "4i", 0.056, 0, 0.7101], ["Te", "4i", 0.3528, 0, 0.9512]], "relaxed_in": "r²SCAN", "starting_structure": "a guess, made by putting other elements into another crystal's structure, with its cell estimated from like compounds, by learned potentials and a fit to DFT's volumes"}, "ground_state": {"method": "r²SCAN", "program": "our DFT code", "energy_above_hull_meV_per_atom": 55, "magnetic_order": "ferromagnetic"}, "notes_on_the_results": {"notes": ["Within 1.5 eV of the Fermi level the density of states, per eV and atom and averaged over about 0.1 eV, is highest (2.19) at −0.75 eV. It stays above half of that from −0.97 to −0.28 eV. Within 1.5 eV of the Fermi level it is lowest (0.14) at +0.85 eV.", "The remaining notes are on the crystal's structure and ground state.", "Spin–orbit coupling takes the ground state's density of states at the Fermi level from 0.71 to 0.93 per eV per atom. So large a change may come from a sharp peak, and is then unreliable."]}, "run_times": {"this_property": ["Our DFT code, r²SCAN single point with density of states (10 atoms, 324 k-points, 2,023-point k-mesh for the density of states, spin-polarised): 3.4 min on 16 vCPUs (Intel Xeon)."]}}